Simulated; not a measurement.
{"material": "amorphous SiO₂/largely crystalline HfO₂ with an oxide layer of 75% In and 25% Ho", "family": "dipole layers between amorphous silica and largely crystalline hafnia", "design": {"dopant": "Ho", "codopant": "In", "share": 75}, "added_cations_1e14_per_cm2": {"Ho": 1.81, "In": 5.44}, "method": "Learned potentials made this structure. NEP89 quenched the two films, and PET-MAD relaxed them, and then, with every mass set to 25 u, melted the middle of the stack at 5000 K, held it at 3200 K for 4.5 ps, cooled it to 1400 K in 9 ps and then to 100 K, and relaxed it. r²SCAN in our DFT code at 500 eV (PAW, Γ point, dipole correction) then relaxed it for up to 12 steps, towards 0.12 eV/Å. Atoms tagged 0 stayed where the potentials put them, and those tagged 2 moved as one body. The undoped stacks' and crystalline oxides' values were calculated beforehand in our DFT code, with the same PAW files. A threshold shift is the vacuum step of a blank, which is the same stack with a layer of HfO₂, less this stack's. The learned potential is poor for open 4f shells, so it melted Y in place of Ho, and only the DFT relaxation tells the two apart. There Ho is trivalent, with its 4f electrons held in the core, so their levels are left out of the gap.", "check_against_measurements": "This method missed its check: for six elements, differences between mean shifts were 0.32 V off, where 0.25 was allowed and predicting no change gives 0.44. That supports a large change's direction, and not its size. The other quantities are unchecked. No measured shift was compared for Ho. No measured shift was compared for In.", "limits": "There is no silicon channel, gate metal or fixed charge, and the layer was put at the interface by hand. The potentials have no explicit long-range electrostatics. PET-MAD's energies favour large dipoles more than r²SCAN's do, so it probably exaggerates differences between layers. The slab's free faces can set its gap. The melt's height is fixed by an assumed volume for each oxide, which the added thickness mostly repeats.", "note": "This is one small glass. Its step scatters from glass to glass by 0.6 to 1.2 V, depending on the layer, so only the mean of many is a prediction. A state's shares are as our DFT code divides it among the atoms, and another division would give other shares.", "caution": "Some of these results are doubtful; see the notes after them.", "zero_of_the_shifts": "The blank only adds HfO₂ to HfO₂, which should shift nothing, yet its vacuum step lies 0.26 ± 0.05 V from that of the stack with no layer, for an unknown cause. So the zero of these shifts is unsure by about that much, and those from the blank were mostly more negative than the measured ones. This layer's mean shift is negative from the blank and positive from the stack with no layer, so the calculation doesn't show which way it moves a threshold.", "threshold_shift_of_all_cells_V": {"mean": -0.193, "standard_error": 0.067, "cells": 126, "mean_from_the_stack_with_no_layer": 0.059}, "r2SCAN": {"vacuum_step_hafnia_less_silica_eV": -2.134, "slab_gap_eV": 3.384, "highest_filled_state_shares": {"Si": 0.03, "O": 0.95, "Hf": 0.0, "In": 0.02, "Ho": 0.0}, "lowest_empty_state_shares": {"Si": 0.04, "O": 0.55, "Hf": 0.04, "In": 0.35, "Ho": 0.02}, "threshold_shift_V": 0.159, "largest_force_left_eV_per_angstrom": 0.093, "dopants": {"Ho": {"effective_coordination_number": 4.98, "oxygen_bond_angstrom": 2.216, "share_of_its_oxygens_on_Si": 0.64, "share_of_its_oxygens_on_Hf": 0.55}, "In": {"effective_coordination_number": 4.61, "oxygen_bond_angstrom": 2.111, "share_of_its_oxygens_on_Si": 0.56, "share_of_its_oxygens_on_Hf": 0.59}}, "Si_O_Si_bridges": 37, "oxygens_on_one_Si": 22, "O_O_bonds": 0}, "structure_from_the_learned_potentials": {"cell_angstrom": [10.5, 10.5, 29.0], "elements": "Si Si O O O Si O Si Si O O Si O O Si O O O O O O Si O O Si Si Si Si O O O Si O O O O Si O Si O O O O O Si O O O Si O O Si O Si O O Si O O O Si O Si O O O O O Si O Si O O O O Hf O Hf O Hf O O Hf O Hf Hf O O Hf O O O Hf O Hf O Hf O O O Hf O Hf O Hf Hf O Hf O O O O O O O O O O O O Hf O O O O Hf Hf O O Hf O O O Hf Hf Hf O Hf O O Hf O O O In O O O Ho O In O O O Ho O O O In O O In In In", "tags": "01101100010001111011011010111101100111011111110010010011101000001100010021211111222212222112121221111122111221211121212122121212122221222111221111111111111111111111", "positions_angstrom": [[5.265, 9.789, 6.18], [7.526, 5.819, 9.224], [0.593, 8.261, 12.221], [4.364, 3.748, 6.585], [8.53, 5.205, 10.348], [0.794, 6.633, 12.294], [2.082, 4.79, 7.236], [4.171, 7.804, 8.193], [0.012, 1.104, 6.907], [3.059, 10.23, 12.419], [4.382, 6.175, 7.913], [0.307, 8.926, 5.915], [2.952, 1.602, 7.39], [0.899, 1.181, 11.804], [7.004, 0.592, 10.976], [9.635, 2.145, 13.663], [5.244, 7.892, 12.036], [5.263, 8.869, 7.558], [10.252, 3.484, 11.405], [8.336, 0.191, 11.756], [6.665, 4.502, 8.706], [4.031, 9.37, 15.597], [1.81, 2.932, 9.126], [0.81, 10.486, 6.019], [8.947, 1.543, 15.012], [8.231, 9.89, 6.152], [0.682, 6.253, 16.345], [5.728, 8.199, 10.507], [2.354, 6.462, 12.655], [3.345, 2.16, 11.553], [0.596, 0.721, 8.405], [8.578, 6.292, 13.54], [1.555, 3.064, 13.497], [3.448, 6.298, 5.544], [4.139, 8.991, 5.254], [6.411, 9.662, 10.335], [2.443, 0.82, 11.439], [7.309, 1.89, 9.976], [2.056, 1.378, 8.723], [7.967, 6.827, 15.03], [9.324, 8.22, 9.706], [5.809, 1.126, 11.957], [6.571, 6.956, 9.914], [8.007, 7.562, 12.661], [10.077, 4.699, 10.331], [5.454, 9.127, 16.389], [1.498, 8.148, 5.124], [10.365, 4.466, 8.712], [0.32, 2.514, 12.605], [6.758, 9.815, 5.494], [2.825, 8.132, 7.335], [6.284, 3.128, 9.568], [8.307, 6.558, 8.005], [2.994, 7.885, 5.727], [4.237, 8.121, 9.774], [2.64, 0.416, 9.87], [4.853, 2.44, 12.018], [8.932, 0.849, 6.544], [4.213, 8.239, 14.406], [9.318, 9.075, 5.226], [3.603, 5.219, 6.805], [0.397, 2.699, 6.796], [4.455, 2.186, 7.192], [5.073, 0.924, 6.354], [5.534, 3.528, 10.985], [0.517, 5.902, 10.87], [5.297, 2.321, 8.59], [10.45, 8.149, 7.334], [1.056, 3.74, 7.905], [1.546, 0.7, 15.104], [9.045, 8.014, 8.163], [8.076, 9.159, 7.585], [2.224, 5.747, 23.816], [2.657, 8.772, 16.298], [9.219, 5.747, 23.812], [8.57, 6.764, 16.956], [3.866, 9.943, 18.349], [4.071, 6.113, 19.795], [0.605, 4.019, 18.478], [7.682, 0.744, 19.686], [9.212, 2.938, 23.872], [2.218, 0.496, 23.822], [0.47, 1.788, 23.45], [0.474, 0.535, 21.866], [9.17, 3.487, 18.08], [9.226, 9.626, 22.352], [9.224, 0.498, 23.824], [0.47, 3.261, 22.064], [3.971, 7.037, 23.448], [5.798, 2.842, 16.527], [5.698, 7.386, 20.076], [5.721, 8.187, 23.875], [5.682, 8.82, 18.527], [5.717, 0.496, 23.808], [2.762, 2.111, 14.766], [7.479, 0.53, 21.866], [2.222, 4.374, 22.345], [7.17, 7.629, 17.987], [2.421, 4.591, 20.165], [9.246, 4.62, 20.182], [5.848, 3.719, 18.31], [5.745, 10.212, 20.184], [9.217, 4.372, 22.346], [7.457, 5.783, 21.866], [0.544, 5.746, 19.676], [3.785, 0.719, 19.823], [7.336, 2.619, 19.053], [5.714, 4.376, 22.349], [2.224, 2.939, 23.873], [9.494, 6.85, 18.926], [2.221, 8.189, 23.874], [10.32, 7.669, 16.131], [2.198, 9.794, 20.244], [9.567, 1.671, 19.05], [7.476, 8.507, 22.063], [2.671, 3.099, 16.446], [5.716, 5.745, 23.827], [9.154, 9.905, 20.233], [3.959, 0.528, 21.861], [7.572, 4.958, 17.827], [5.722, 9.618, 22.345], [5.714, 2.937, 23.873], [2.228, 7.148, 20.021], [3.972, 8.503, 22.055], [1.48, 6.554, 17.775], [3.966, 1.787, 23.442], [2.539, 3.382, 18.397], [3.968, 3.251, 22.047], [4.103, 7.435, 18.12], [7.47, 7.036, 23.45], [0.474, 8.507, 22.053], [0.476, 5.784, 21.861], [7.464, 3.257, 22.054], [0.399, 0.354, 19.686], [0.474, 7.04, 23.444], [2.223, 9.625, 22.347], [3.976, 5.78, 21.864], [2.331, 8.494, 18.505], [4.411, 2.395, 18.974], [4.201, 0.467, 15.265], [7.467, 1.79, 23.444], [9.226, 8.187, 23.876], [5.696, 4.731, 20.158], [9.112, 2.538, 16.333], [0.511, 9.699, 15.948], [10.168, 6.074, 13.376], [7.656, 5.006, 13.316], [1.802, 5.87, 15.315], [3.668, 6.281, 16.173], [1.984, 1.686, 19.366], [6.072, 7.195, 13.814], [4.684, 2.889, 13.58], [9.913, 5.239, 16.602], [9.231, 0.003, 15.388], [6.421, 3.752, 14.572], [5.331, 5.663, 14.988], [7.324, 1.607, 14.699], [0.712, 9.686, 18.075], [3.158, 8.267, 12.485], [6.97, 0.002, 17.99], [4.067, 4.884, 18.04], [6.172, 0.76, 16.19], [9.274, 8.942, 11.555], [7.552, 6.211, 19.801]]}, "structure_after_r2SCAN": {"cell_angstrom": [10.5, 10.5, 29.0], "elements": "Si Si O O O Si O Si Si O O Si O O Si O O O O O O Si O O Si Si Si Si O O O Si O O O O Si O Si O O O O O Si O O O Si O O Si O Si O O Si O O O Si O Si O O O O O Si O Si O O O O Hf O Hf O Hf O O Hf O Hf Hf O O Hf O O O Hf O Hf O Hf O O O Hf O Hf O Hf Hf O Hf O O O O O O O O O O O O Hf O O O O Hf Hf O O Hf O O O Hf Hf Hf O Hf O O Hf O O O In O O O Ho O In O O O Ho O O O In O O In In In", "tags": "01101100010001111011011010111101100111011111110010010011101000001100010021211111222212222112121221111122111221211121212122121212122221222111221111111111111111111111", "positions_angstrom": [[5.265, 9.789, 6.18], [7.531, 5.82, 9.217], [0.882, 8.453, 11.98], [4.364, 3.748, 6.585], [8.552, 5.242, 10.343], [1.027, 6.822, 12.097], [2.082, 4.79, 7.236], [4.171, 7.804, 8.193], [0.012, 1.104, 6.907], [3.179, 10.329, 12.482], [4.382, 6.175, 7.913], [0.307, 8.926, 5.915], [2.952, 1.602, 7.39], [1.093, 1.394, 11.895], [7.112, 0.654, 10.934], [9.983, 2.527, 13.694], [5.442, 8.021, 12.002], [5.263, 8.869, 7.558], [10.415, 3.65, 11.367], [8.471, 0.308, 11.692], [6.665, 4.502, 8.706], [4.473, 9.968, 15.481], [1.812, 2.932, 9.119], [0.81, 10.486, 6.019], [9.282, 2.106, 15.071], [8.231, 9.89, 6.152], [1.216, 6.908, 16.26], [5.818, 8.274, 10.439], [2.592, 6.576, 12.374], [3.543, 2.221, 11.61], [0.596, 0.721, 8.405], [8.927, 6.583, 13.517], [1.859, 3.494, 13.356], [3.448, 6.298, 5.544], [4.139, 8.991, 5.254], [6.492, 9.748, 10.284], [2.59, 0.921, 11.489], [7.373, 1.913, 9.894], [2.056, 1.378, 8.723], [8.384, 7.218, 14.983], [9.311, 8.223, 9.704], [5.985, 1.214, 11.995], [6.596, 6.985, 9.877], [8.309, 7.822, 12.609], [10.122, 4.82, 10.296], [5.919, 9.782, 16.27], [1.498, 8.148, 5.124], [10.365, 4.466, 8.712], [0.607, 2.816, 12.581], [6.758, 9.815, 5.494], [2.825, 8.132, 7.335], [6.328, 3.127, 9.518], [8.307, 6.558, 8.005], [2.994, 7.885, 5.727], [4.294, 8.168, 9.771], [2.673, 0.492, 9.916], [5.051, 2.547, 12.02], [8.932, 0.849, 6.544], [4.632, 8.736, 14.379], [9.318, 9.075, 5.226], [3.603, 5.219, 6.805], [0.397, 2.699, 6.796], [4.455, 2.186, 7.192], [5.073, 0.924, 6.354], [5.679, 3.594, 10.949], [0.555, 6.063, 10.747], [5.297, 2.321, 8.59], [10.45, 8.149, 7.334], [1.056, 3.74, 7.905], [1.89, 1.277, 15.078], [9.045, 8.014, 8.163], [8.076, 9.159, 7.585], [2.819, 6.539, 23.747], [3.143, 9.391, 16.26], [9.815, 6.539, 23.744], [9.068, 7.378, 16.858], [4.442, 10.677, 18.253], [4.627, 6.828, 19.716], [1.172, 4.713, 18.448], [8.249, 1.459, 19.599], [9.808, 3.729, 23.803], [2.814, 1.288, 23.753], [1.066, 2.58, 23.381], [1.07, 1.327, 21.798], [9.736, 4.184, 17.994], [9.822, 10.418, 22.284], [9.82, 1.29, 23.755], [1.065, 4.053, 21.995], [4.567, 7.828, 23.379], [6.224, 3.494, 16.499], [6.294, 8.109, 19.979], [6.316, 8.978, 23.806], [6.242, 9.517, 18.444], [6.312, 1.288, 23.74], [3.089, 2.682, 14.694], [8.075, 1.321, 21.797], [2.818, 5.166, 22.276], [7.725, 8.374, 17.82], [3.007, 5.339, 20.094], [9.823, 5.366, 20.131], [6.409, 4.422, 18.239], [6.32, 10.926, 20.128], [9.812, 5.164, 22.278], [8.053, 6.575, 21.797], [1.111, 6.467, 19.591], [4.374, 1.438, 19.744], [7.901, 3.334, 19.002], [6.31, 5.168, 22.28], [2.819, 3.731, 23.804], [10.038, 7.542, 18.825], [2.817, 8.981, 23.805], [10.798, 8.281, 16.009], [2.79, 10.535, 20.173], [10.14, 2.384, 18.958], [8.071, 9.299, 21.994], [3.115, 3.696, 16.383], [6.312, 6.536, 23.758], [9.738, 10.653, 20.176], [4.555, 1.319, 21.792], [8.121, 5.65, 17.761], [6.318, 10.41, 22.276], [6.31, 3.729, 23.804], [2.785, 7.884, 19.938], [4.568, 9.295, 21.986], [2.023, 7.24, 17.682], [4.562, 2.579, 23.373], [3.098, 4.086, 18.318], [4.564, 4.043, 21.979], [4.657, 8.144, 18.069], [8.066, 7.828, 23.381], [1.07, 9.299, 21.984], [1.071, 6.576, 21.792], [8.06, 4.049, 21.985], [0.978, 1.093, 19.618], [1.07, 7.832, 23.375], [2.819, 10.417, 22.278], [4.571, 6.572, 21.795], [2.892, 9.229, 18.43], [4.976, 3.137, 18.956], [4.566, 1.059, 15.152], [8.062, 2.582, 23.375], [9.822, 8.979, 23.807], [6.274, 5.474, 20.079], [9.529, 3.189, 16.301], [0.879, 10.31, 15.942], [10.51, 6.389, 13.328], [8.071, 5.261, 13.334], [2.345, 6.575, 15.216], [4.172, 6.988, 16.148], [2.566, 2.399, 19.287], [6.482, 7.732, 13.77], [4.938, 3.216, 13.507], [10.485, 5.866, 16.553], [9.535, 0.595, 15.581], [6.625, 4.229, 14.443], [5.704, 6.184, 14.903], [7.68, 2.201, 14.696], [1.245, 10.378, 18.037], [3.397, 8.38, 12.484], [7.475, 0.714, 17.93], [4.62, 5.589, 17.952], [6.518, 1.399, 16.175], [9.551, 9.165, 11.419], [8.13, 6.932, 19.727]]}, "notes_on_the_results": {"known_limit": "Where our DFT code holds a lanthanide's 4f shell in the core, it uses pslibrary's PAW files with an added f projector. That projector was set by agreement with VASP, so a repeat in VASP isn't wholly independent. "}, "run_times": ["melt and quench of 2 cells with the learned potential PET-MAD, 64 runs (164 atoms): 1,989 to 6,169 s each on 4 vCPUs (AMD EPYC, Intel Xeon).", "r²SCAN relaxation in our DFT code, 128 runs (164 atoms): 141 to 1,187 s each on 16 vCPUs (AMD EPYC, Intel Xeon).", "HSE06 single point in our DFT code, 4 runs (164 atoms): 423 to 1,317 s each on 16 vCPUs (AMD EPYC, Intel Xeon)."]}